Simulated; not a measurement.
{"formula": "BaCa2YAu4", "space_group": "R-3m", "property": "Bader charges", "method": {"name": "r²SCAN, with Bader's analysis of the density", "program": "our DFT code", "known_error": "In our tests on over 100 crystals, our DFT code's and VASP's mean charges of an element differed by 0.01 e in the median, and by about 0.3 e at most, in perchlorates, where our DFT code's match a calculation with all the electrons."}, "notes": ["A Bader charge is not an oxidation state: in a salt it's usually smaller, and in an alloy it also counts how the atoms share the space.", "Our own script averages the atoms' charges, and gives any maximum of the density on a bond between two like atoms of a non-metal or metalloid to those atoms.", "Electrons between the atoms, as in an electride, count as an atom's unless the density has a maximum there.", "The values leave out spin–orbit coupling."], "structure": {"cell": {"a": 5.101, "c": 27.813}, "sites": [["Ba", "3a", 0, 0, 0], ["Ca", "6c", 0, 0, 0.2422], ["Y", "3b", 0, 0, 0.5], ["Au", "6c", 0, 0, 0.1329], ["Au", "6c", 0, 0, 0.3944]], "relaxed_in": "r²SCAN", "starting_structure": "a calculated one from the Alexandria database"}, "values": {"mean_charges_e": {"Ba": 1.22, "Ca": 1.37, "Y": 1.73, "Au": -1.42}, "mean_basin_volumes_Å3": {"Ba": 27.9, "Ca": 14.5, "Y": 15.6, "Au": 34.1}}, "ground_state": {"method": "r²SCAN", "program": "our DFT code", "energy_above_hull_meV_per_atom": 56, "magnetic_order": "none"}, "run_times": {"this_property": ["Our DFT code, r²SCAN single point with Bader charges (8 atoms, 500 k-points): 21 s on 4 vCPUs (AMD EPYC)."]}}